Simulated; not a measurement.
{"formula": "V3Ga", "space_group": "Pm-3n", "property": "surface energy and work function", "of": {"face": "(1 1 1)", "termination": "half a plane of V, with Ga at 0.70 Å beneath it as cut"}, "method": {"name": "r²SCAN on a slab", "program": "dft", "known_error": "In our r²SCAN tests on four faces of Fe and Ni, work functions were 0.25 to 1.0 eV too low, and Fe's mean surface energy matched measurement; other magnets' are untested."}, "notes": ["Those differ slightly, which adds to the error of any difference between the runs, and can by itself fail a check.", "The slab was started in the crystal's magnetic order, and no other was tried at the face.", "The surface stress is rough: in our test on one face of a metal, it went from 0.8 to 1.9 N/m with the mesh and the thickness.", "The moments are sizes, for each element's outermost atoms, however deep those lie. Each is within a sphere whose radius is about 0.4 of its atom's shortest bond, so a change in that bond at the face changes the value by that alone.", "The cut leaves half of one plane on each side, and a face that ends in a whole plane can have very different values.", "The cut breaks 37.4 V–V (2.41 to 3.05 Å) and 30.0 V–Ga (2.67 to 2.72 Å) bonds per nm², for the two new faces together.", "The slab is bare and stoichiometric. A learned potential (PET-OMat) chose its cut and starting positions, from which r²SCAN relaxed it. A reconstruction may have been missed, and no other thickness was tried.", "The remaining notes are on the crystal's structure and ground state.", "A real form can lie above another if it is made at high pressure or temperature. DFT can also misrank two forms, as r²SCAN puts rutile above anatase, and hcp Co above bcc.", "r²SCAN can give a metal moments that are too large, or that the real one lacks, and can choose the wrong order."], "caution": "The crystal's structure or ground state is in some doubt; see the notes after the results.", "structure": {"cell": {"a": 4.815}, "sites": [["V", "6c", 0.25, 0, 0.5], ["Ga", "2a", 0, 0, 0]], "relaxed_in": "r²SCAN", "starting_structure": "a calculated one from the Materials Project", "slab": {"atoms": 64, "thickness_A": 11.1, "surface_cell": {"a": 6.84, "b": 11.72, "gamma": 90.0}}}, "values": {"surface_energy_J_per_m2": 2.42, "work_function_eV": 3.98, "tensile_surface_stress_averaged_over_directions_N_per_m": 1.3, "outer_atoms_move_out_from_slab_middle_A": {"V": -0.2}, "moment_within_spheres_of_topmost_atoms_μB": {"V": 1.94}, "their_moment_within_spheres_in_the_crystal_μB": {"V": 1.19}}, "ground_state": {"method": "r²SCAN", "program": "dft", "energy_above_hull_meV_per_atom": 29, "magnetic_order": "antiferromagnetic"}, "notes_on_the_results": {"notes": ["Another cut of this face gives 2.42 J/m².", "The remaining notes are on the crystal's structure and ground state.", "The crystal lies 29 meV per atom above another structure of this formula, one from our own calculations in space group Fm-3m.", "In its magnetic order, a distortion strains the crystal by up to 0.8% and shifts atoms by up to 0.05 Å, which is averaged out in the structure that is given."]}, "run_times": {"this_property": ["The learned potential PET-OMat, first guess at the structure, which DFT may not use (8 atoms): 8 s on 4 vCPUs (Intel Xeon).", "The learned potential PET-OMat, screening and relaxations of candidate slabs, 3 runs (at most 96 atoms): from 49 s (1 face) to 2.5 min (8 faces) on 16 vCPUs, summing to 5.1 min.", "r²SCAN relaxation in a fixed cell, 4 runs (spin-polarised, cell with vacuum): from 2.1 min (24 atoms, 48 k-points, 6 steps) to 16 min (64 atoms, 24 k-points, 9 steps) on 16 vCPUs (AMD EPYC), summing to 34 min.", "r²SCAN single point, 12 runs (spin-polarised): from 66 s (8 atoms, 2,016 k-points) to 7.5 min (48 atoms, 48 k-points, cell with vacuum) on 16 vCPUs (AMD EPYC), summing to 45 min.", "r²SCAN single point (64 atoms, 40 k-points, spin-polarised, cell with vacuum): 5.7 min on 32 vCPUs (AMD EPYC).", "r²SCAN relaxation in a fixed cell, 3 runs (spin-polarised, cell with vacuum): from 32 min (24 atoms, 48 k-points, 9 steps) to 4.1 h (64 atoms, 24 k-points, 7 steps) on 16 vCPUs (AMD EPYC), summing to 7.6 h.", "Together these used 147 vCPU-hours.", "These runs were for 7 cuts of its faces together."]}}